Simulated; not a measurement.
{"formula": "MgNi2O4", "space_group": "I4_1/a", "property": "refractive index and optical absorption", "method": {"name": "r²SCAN+U by independent particles, moved to HSE06's gap, without excitons, local fields, phonons or spin–orbit coupling", "program": "dft", "known_error": "We have no test on magnets, and in our tests on 54 other crystals with direct gaps over 1.2 eV, it missed the refractive index measured below the gap by 3% on average."}, "notes": ["HSE06 can hold up moments and open a false gap in a compound that is really a metal, as many with one d electron or a mixed valence are.", "The onsets share the error of HSE06's gap. In our tests on 44 magnetic insulators of 3d metals, HSE06 missed the measured gap, mostly an edge of absorption, by 0.7 eV on average, and was usually too wide.", "Coordinates of k are in the reciprocal axes of the conventional cell.", "The remaining notes are on the crystal's structure and ground state.", "In our tests on oxides, the gap in r²SCAN with a U missed measured ones by 0.5 eV on average, and was about as often too wide as too narrow.", "r²SCAN+U can choose the wrong magnetic order, or give one to a crystal that really has none."], "caution": "Some of these results are doubtful; see the notes after them.", "values": {"refractive_index_at_long_wavelengths": 2.41, "electronic_permittivity": 5.83, "refractive_index_at_589_nm": 2.75, "refractive_index_at_589_nm_by_polarisation": {"across c": 2.76, "along c": 2.74}, "birefringence_at_long_wavelengths": 0.088, "birefringence_at_589_nm": 0.016, "abbe_number": null, "onset_of_direct_absorption_at_1_per_μm_eV": 2.41, "onset_above_band_gap_eV": 0.46, "onset_of_direct_absorption_at_10_per_μm_eV": 2.45, "direct_absorption_at_589_nm_per_μm": 0, "efficiency_of_an_ideal_solar_cell_0.5_μm_thick_by_direct_absorption_percent": 11.1}, "structure": {"origin_choice": 2, "cell": {"a": 5.872, "c": 8.059}, "sites": [["Mg", "4a", 0, 0.25, 0.125], ["Ni", "8d", 0, 0, 0.5], ["O", "16f", 0.0266, 0.0213, 0.7339]], "relaxed_in": "r²SCAN+U (U = 2.4 eV on Ni)", "starting_structure": "a calculated one from the Materials Project"}, "ground_state": {"method": "r²SCAN+U", "program": "dft", "energy_above_hull_meV_per_atom": 33, "magnetic_order": "ferromagnetic"}, "notes_on_the_results": {"notes": ["Every transition is moved up by 1.57 eV, which makes the least direct gap 2.41 eV, as in HSE06. The band gap in HSE06 is 1.95 eV, and without phonons nothing is absorbed between the two.", "The transition across r²SCAN+U's least direct gap, at a point near k = (0.22, 0.6, 0), is weak: its Kane energy 2|p|²/m is 0.26 eV, as a mean over polarisations (0.39 across c and 0.00 along c). The first transition at that point whose mean Kane energy is 1 eV or more lies 2.97 eV higher. But absorption is strong just above that gap, so the transition across the least direct gap doesn't describe the edge.", "The polarisations' onsets lie close together: their spread, from where one reaches 1 per μm to where all do, is 0.05 eV.", "Up to 9 eV, the mean ε₂, smoothed, has peaks of 5.0 at 3.0 eV, 6.7 at 4.5 eV and 7.1 at 5.8 eV.", "The mean index rises by 0.3308 from 656 to 486 nm, for an Abbe number of 5.3, which doesn't count, since the crystal absorbs at or near those wavelengths.", "Sunlight (AM1.5G) offers 15.7 mA/cm² above the band gap of 1.95 eV, of which a film 500 nm thick on a mirror, with no reflection at its front, absorbs 7.4. With only the radiative loss of a perfect absorber with that gap, a film's efficiency would be 11.1%. That counts only direct absorption. With so indirect a gap a real film also absorbs with a phonon's help, as silicon does, and could be far more efficient. That is as uncertain as the absorption near the edge.", "The shift exceeds the gap that it corrects, so the strength of the absorption near the edge is uncertain. Where that absorption is strong, the index is uncertain too, even at long wavelengths. In a magnet one shift for all transitions is crude, and those within an ion's own shell, which colour many such crystals, are missing.", "The remaining notes are on the crystal's structure and ground state.", "Another structure of this formula, one from our own calculations in space group Imma, lies 30 meV per atom below the crystal."]}, "run_times": {"this_property": ["HSE06 single point with band energies (14 atoms, 4×4×4 k-mesh, bands at 3 k-points, spin-polarised): 1.8 min on 16 vCPUs (AMD EPYC).", "r²SCAN+U single point with independent-particle optics, 2 runs (14 atoms, 7×7×7 k-mesh, spin-polarised): 18 s (1 k-point for the optics, 38 empty bands) and 1.9 min (55 empty bands) on 16 vCPUs (AMD EPYC).", "Together these used 64 vCPU-minutes."]}}